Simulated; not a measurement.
{"formula": "Np", "space_group": "Pnma", "property": "surface energy and work function", "of": {"face": "(1 0 0)", "terminations": ["half a plane of Np, with Np at 0.91 Å beneath it as cut", "half a plane of Np, with Np at 0.87 Å and Np at 1.51 Å beneath it as cut"]}, "method": {"name": "r²SCAN on a slab", "program": "dft", "known_error": "In our r²SCAN tests, work functions were 0.2 eV too low on average and up to 0.7 (37 faces of 16 crystals), and five elements' mean surface energies within 21% of measurement; compounds' are untested."}, "notes": ["The slab has no spin, so any moment that Np would take up at the face is left out.", "The surface stress is rough: in our test on one face of a metal, it went from 0.8 to 1.9 N/m with the mesh and the thickness.", "The cut leaves half of one plane on each side, and a face that ends in a whole plane can have very different values.", "The cut breaks 67.9 Np–Np (2.45 to 3.56 Å) bonds per nm², for the two new faces together.", "The slab's two sides differ, so its energy and stress are their means, and any pair of numbers is in the order of the terminations.", "The slab is bare and stoichiometric. A learned potential (PET-OMat) chose its cut and starting positions, from which r²SCAN relaxed it, with its middle held. A reconstruction may have been missed, and no other thickness was tried.", "The values leave out spin–orbit coupling.", "The remaining notes are on the crystal's structure and ground state.", "DFT can miss strong correlation in the 5f bands of neptunium, so the real states at the Fermi level may be quite different."], "caution": "The crystal's structure or ground state is in some doubt; see the notes after the results.", "values": {"mean_surface_energy_J_per_m2": 2.33, "work_function_eV": [3.15, 3.25], "mean_tensile_surface_stress_averaged_over_directions_N_per_m": 3.5, "outer_atoms_move_out_from_slab_middle_A": [{"Np": -0.3}, {"Np": -0.29}]}, "structure": {"cell": {"a": 6.581, "b": 4.632, "c": 4.769}, "sites": [["Np", "4c", 0.0491, 0.25, 0.2234], ["Np", "4c", 0.319, 0.25, 0.8704]], "relaxed_in": "r²SCAN", "starting_structure": "a measured one from the Crystallography Open Database", "slab": {"atoms": 32, "thickness_A": 13.2, "surface_cell": {"a": 4.63, "b": 9.54, "gamma": 90.0}}}, "ground_state": {"method": "r²SCAN", "program": "dft", "energy_above_hull_meV_per_atom": 0, "magnetic_order": "none"}, "notes_on_the_results": {"notes": ["Another cut of this face gives 2.53 J/m², as the mean of its two sides.", "The remaining notes are on the crystal's structure and ground state.", "Its volume ends 5% smaller than in the measured structure from which it began, which is beyond the usual error."]}, "run_times": {"this_property": ["The learned potential PET-OMat, first guess at the structure, which DFT may not use (8 atoms): 9 s on 4 vCPUs (AMD EPYC).", "The learned potential PET-OMat, screening and relaxations of candidate slabs, 4 runs (at most 112 atoms): from 28 s (1 face) to 3.0 min (13 faces) on 16 vCPUs (AMD EPYC), summing to 4.8 min.", "r²SCAN relaxation in a fixed cell, 4 runs (cell with vacuum): from 9.0 min (24 atoms, 48 k-points, 8 steps) to 39 min (32 atoms, 32 k-points, 10 steps) on 16 vCPUs (AMD EPYC), summing to 67 min.", "r²SCAN single point, 8 runs: from 49 s (8 atoms, 1,440 k-points) to 17 min (32 atoms, 72 k-points, cell with vacuum) on 16 vCPUs (AMD EPYC), summing to 35 min.", "Together these used 28 vCPU-hours.", "These runs were for 4 cuts of its faces together."]}}